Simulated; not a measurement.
{"formula": "Pt3IrTe8", "space_group": "C2/m", "property": "Mössbauer parameters", "of": {"nucleus": "193Ir"}, "method": {"name": "r²SCAN+rVV10", "program": "dft", "known_error": "These runs use's own PAW data, which differ from the ground state's."}, "notes": ["Spin–orbit coupling is left out, which can move the gradients at and beside Pt, Ir and Te. In our tests it moved some heavy elements' by next to nothing, and Bi's in Bi₂Se₃ by over half."], "values": {"sites": {"Ir": {"isomer_shift_mm_per_s": -0.58, "quadrupole_splitting_mm_per_s": 1.71, "Vzz_1e21_V_per_m2": 11.0, "asymmetry": 0.19, "Vzz_axis": "along a"}}}, "structure": {"cell": {"a": 10.624, "b": 8.051, "c": 8.77, "beta": 127.35}, "sites": [["Pt", "2a", 0, 0, 0], ["Pt", "4f", 0.25, 0.25, 0.5], ["Ir", "2b", 0, 0.5, 0], ["Te", "4i", 0.2091, 0, 0.6712], ["Te", "4i", 0.293, 0, 0.3334], ["Te", "8j", 0.0455, 0.2538, 0.8365]], "relaxed_in": "r²SCAN+rVV10", "starting_structure": "a guess, made by putting other elements into another crystal's structure, and relaxing or resizing it with learned potentials"}, "ground_state": {"method": "r²SCAN+rVV10", "program": "dft", "energy_above_hull_meV_per_atom": 0, "magnetic_order": "none"}, "notes_on_the_results": {"notes": ["The parameters are for atoms at rest. Velocities are for the γ ray of 73 keV. The splitting has the sign of eQVzz, for the ground level's tabulated quadrupole moment Q of +751 mb (Stone, IAEA, INDC(NDS)-0833, 2021).", "By Löwdin's projections in the DFT code, Ir's d orbitals hold 8.14 electrons, and dxy + dx²−y² − (dxz + dyz)/2 − dz² is −0.01, with z along the axis of Vzz. These counts move charge from anions to cations, so they compare only between sites with like neighbours, and to about 0.03 electron. A positive imbalance makes Vzz more positive, but uneven p orbitals, which aren't counted, often outweigh it.", "The isomer shift is against Ir metal, from the density at the nucleus by a straight line that is fitted to the measured shifts of 7 sites. So few sites make the known error itself unsure, and five of them are complex ions, which we calculated in salts of our own choice."]}, "run_times": {"this_property": ["r²SCAN+rVV10 single point with electric field gradients (12 atoms, 640 k-points): 66 s on 16 vCPUs (Intel Xeon).", "r²SCAN+rVV10 single point with electric field gradients on a coarser k-mesh as a check (12 atoms, 288 k-points): 90 s on 4 vCPUs (Intel Xeon).", "r²SCAN+rVV10 single point (12 atoms, 288 k-points): 28 s on 16 vCPUs (AMD EPYC).", "Together these used 31 vCPU-minutes."]}}